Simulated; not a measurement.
{"formula": "NiAsF", "space_group": "P2_1", "property": "Bader charges", "method": {"name": "r²SCAN, with Bader's analysis of the density", "program": "our DFT code", "known_error": "In our tests on over 100 crystals, our DFT code's and VASP's mean charges of an element differed by 0.01 e in the median, and by about 0.3 e at most, in perchlorates, where our DFT code's match a calculation with all the electrons."}, "notes": ["A Bader charge is not an oxidation state: in a salt it's usually smaller, and in an alloy it also counts how the atoms share the space.", "Our own script averages the atoms' charges, and gives any maximum of the density on a bond between two like atoms of a non-metal or metalloid to those atoms.", "The remaining notes are on the crystal's structure and ground state.", "r²SCAN can choose the wrong magnetic order, or give one to a crystal that really has none."], "caution": "The crystal's structure or ground state is in some doubt; see the notes after the results.", "structure": {"cell": {"a": 3.45, "b": 4.258, "c": 5.874, "beta": 93.43}, "sites": [["Ni", "2a", 0.2276, 0, 0.2961], ["As", "2a", 0.298, 0.6989, 0.9624], ["F", "2a", 0.2489, 0.3189, 0.5391]], "relaxed_in": "r²SCAN", "starting_structure": "a calculated one from the Open Quantum Materials Database"}, "values": {"mean_charges_e": {"Ni": 0.87, "As": -0.12, "F": -0.75}, "mean_basin_volumes_Å3": {"Ni": 10.8, "As": 20.0, "F": 12.2}}, "ground_state": {"method": "r²SCAN", "program": "our DFT code", "energy_above_hull_meV_per_atom": 349, "magnetic_order": "antiferromagnetic"}, "notes_on_the_results": {"notes": ["The remaining notes are on the crystal's structure and ground state.", "The crystal's relaxation began in space group Pmn2_1 with 6 atoms in the primitive cell, and didn't keep that symmetry.", "Against the structure on which the magnetic orders were first compared, the lowest one's relaxation strains the crystal by up to 5.2% and shifts atoms by up to 0.16 Å.", "Without a U, the gap in r²SCAN of a compound with moments on an open d shell can be several times too narrow."]}, "run_times": {"this_property": ["Our DFT code, r²SCAN single point with Bader charges (12 atoms, 252 k-points, spin-polarised): 36 s on 16 vCPUs (AMD EPYC)."]}}